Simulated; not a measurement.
{"material": "amorphous SiO₂/largely crystalline HfO₂ with an oxide layer of 50% Lu and 50% Yb", "family": "dipole layers between amorphous silica and largely crystalline hafnia", "design": {"dopant": "Lu", "codopant": "Yb", "share": 50}, "added_cations_1e14_per_cm2": {"Lu": 3.63, "Yb": 3.63}, "method": "Learned potentials made this structure. NEP89 quenched the two films, and PET-MAD relaxed them, and then, with every mass set to 25 u, melted the middle of the stack at 5000 K, held it at 3200 K for 4.5 ps, cooled it to 1400 K in 9 ps and then to 100 K, and relaxed it. r²SCAN in VASP at 420 eV (PAW, Γ point, dipole correction) then relaxed it for up to 12 steps, towards 0.12 eV/Å. Atoms tagged 0 stayed where the potentials put them, and those tagged 2 moved as one body. A threshold shift is the vacuum step of a blank, which is the same stack with a layer of HfO₂, less this stack's. The learned potential is poor for open 4f shells, so it melted Lu in place of Yb, and only the DFT relaxation tells the two apart. There Yb is trivalent, with its 4f electrons held in the core, so their levels are left out of the gap. Our DFT code has no PAW file of Eu, Gd or Yb with 4f in the core, so VASP calculated these cells. The undoped ones are our DFT code's.", "check_against_measurements": "This method missed its check: for six elements, differences between mean shifts were 0.32 V off, where 0.25 was allowed and predicting no change gives 0.44. That supports a large change's direction, and not its size. The other quantities are unchecked. No measured shift was compared for Lu. No measured shift was compared for Yb.", "limits": "There is no silicon channel, gate metal or fixed charge, and the layer was put at the interface by hand. The potentials have no explicit long-range electrostatics. PET-MAD's energies favour large dipoles more than r²SCAN's do, so it probably exaggerates differences between layers. The slab's free faces can set its gap. The melt's height is fixed by an assumed volume for each oxide, which the added thickness mostly repeats.", "note": "This is one small glass. Its step scatters from glass to glass by 0.6 to 1.2 V, depending on the layer, so only the mean of many is a prediction. A state's shares are of its weight inside VASP's PAW spheres, and another division would give other shares.", "zero_of_the_shifts": "The blank only adds HfO₂ to HfO₂, which should shift nothing, yet its vacuum step lies 0.26 ± 0.05 V from that of the stack with no layer, for an unknown cause. So the zero of these shifts is unsure by about that much, and those from the blank were mostly more negative than the measured ones.", "threshold_shift_of_all_cells_V": {"mean": -0.288, "standard_error": 0.083, "cells": 128, "mean_from_the_stack_with_no_layer": -0.023}, "r2SCAN": {"vacuum_step_hafnia_less_silica_eV": -0.893, "slab_gap_eV": 4.369, "highest_filled_state_shares": {"Si": 0.0, "O": 0.92, "Hf": 0.07, "Lu": 0.0, "Yb": 0.0}, "lowest_empty_state_shares": {"Si": 0.0, "O": 0.14, "Hf": 0.86, "Lu": 0.0, "Yb": 0.0}, "threshold_shift_V": -0.959, "largest_force_left_eV_per_angstrom": 0.139, "dopants": {"Lu": {"effective_coordination_number": 5.66, "oxygen_bond_angstrom": 2.216, "share_of_its_oxygens_on_Si": 0.32, "share_of_its_oxygens_on_Hf": 0.58}, "Yb": {"effective_coordination_number": 5.24, "oxygen_bond_angstrom": 2.202, "share_of_its_oxygens_on_Si": 0.29, "share_of_its_oxygens_on_Hf": 0.59}}, "Si_O_Si_bridges": 44, "oxygens_on_one_Si": 8, "O_O_bonds": 0}, "structure_from_the_learned_potentials": {"cell_angstrom": [10.5, 10.5, 28.0], "elements": "Si Si Si O O O O O Si O O O O O O O O O Si O Si O O O Si O O O O O Si O Si O O Si Si O Si Si Si O O O Si O O O Si O O Si O Si Si O O O O O O O O Si O O O Si Si O Si Si Hf O O Hf Hf O Hf O O O O O O Hf O Hf O Hf Hf O O Hf Hf O O O O Hf O O Hf O O O O Hf Hf Hf O Hf O O O O O Hf O O O O O Hf O Hf Hf O Hf O O O Hf O Hf O O O O O Hf O O O Lu Lu O Yb O O O Yb O O O O O Lu Lu O O Yb Yb O", "tags": "10100011001001011011010010101011010110001111011001101101000110010101100012212221222112122222121212221112112111221111212111212122111122222121112111111111111111111111", "positions_angstrom": [[4.744, 8.008, 11.243], [5.356, 6.507, 5.744], [5.495, 1.644, 9.101], [4.18, 5.397, 5.583], [1.628, 4.806, 5.511], [1.114, 8.47, 7.678], [4.689, 2.434, 10.263], [0.657, 4.307, 13.853], [8.049, 5.33, 5.956], [6.78, 2.412, 8.409], [9.818, 1.485, 12.754], [6.089, 2.103, 5.892], [2.906, 4.525, 7.807], [3.402, 4.093, 11.644], [0.042, 10.028, 5.879], [8.554, 2.647, 10.82], [4.793, 6.518, 11.93], [6.75, 5.894, 5.151], [3.086, 5.585, 9.012], [5.724, 9.127, 11.943], [1.043, 8.726, 6.086], [5.348, 7.986, 9.734], [2.514, 9.02, 5.527], [9.442, 9.755, 8.212], [0.724, 1.909, 9.31], [4.476, 9.098, 7.43], [3.131, 8.25, 11.302], [7.927, 3.803, 6.464], [4.785, 0.907, 17.302], [8.487, 1.21, 6.661], [9.428, 3.966, 10.404], [2.234, 2.038, 9.894], [0.017, 8.71, 8.836], [9.921, 4.839, 11.646], [3.513, 2.834, 5.87], [3.272, 2.527, 11.074], [9.23, 1.212, 11.291], [0.571, 7.324, 5.425], [4.574, 1.642, 6.243], [4.758, 7.742, 8.264], [4.723, 5.0, 11.287], [10.415, 0.85, 10.255], [5.981, 0.337, 9.938], [6.739, 6.156, 13.771], [0.358, 5.767, 5.864], [0.174, 3.4, 9.537], [0.892, 8.632, 10.233], [5.62, 6.753, 7.327], [9.351, 6.058, 8.39], [1.936, 6.006, 10.109], [8.699, 4.969, 9.39], [4.083, 9.208, 5.849], [4.524, 5.186, 9.693], [0.134, 5.557, 12.92], [9.804, 0.37, 7.083], [9.585, 7.42, 9.165], [4.896, 7.964, 5.125], [0.142, 5.61, 7.485], [4.504, 1.344, 7.848], [2.975, 1.773, 12.471], [1.057, 6.809, 12.335], [0.369, 1.413, 7.788], [4.37, 0.25, 5.425], [6.508, 4.605, 13.423], [9.456, 5.36, 5.129], [6.251, 7.889, 15.419], [3.315, 7.041, 8.43], [1.733, 7.423, 10.973], [6.43, 0.073, 11.484], [8.207, 6.273, 7.276], [3.06, 4.377, 6.184], [7.349, 2.369, 6.873], [5.008, 6.377, 15.144], [9.972, 5.122, 22.819], [6.475, 7.929, 22.874], [8.104, 10.074, 18.819], [1.226, 9.08, 22.443], [9.974, 10.372, 22.82], [8.223, 3.829, 22.448], [6.385, 1.707, 15.441], [1.224, 7.61, 21.053], [1.222, 5.086, 20.861], [2.973, 5.122, 22.815], [3.274, 7.266, 15.061], [6.556, 1.038, 19.218], [2.974, 1.246, 21.345], [8.094, 0.035, 11.407], [8.226, 9.079, 22.448], [6.471, 2.679, 22.875], [6.473, 1.243, 21.35], [1.223, 3.83, 22.443], [8.221, 2.358, 21.061], [8.237, 3.361, 17.097], [2.975, 6.496, 21.345], [8.206, 4.933, 18.704], [4.732, 10.335, 20.862], [6.528, 6.165, 19.209], [2.975, 7.932, 22.87], [4.729, 5.086, 20.863], [4.724, 3.83, 22.445], [9.926, 3.724, 19.018], [3.041, 6.214, 19.208], [1.192, 10.021, 18.736], [8.224, 7.609, 21.059], [8.011, 9.994, 14.512], [8.844, 5.811, 16.896], [8.223, 5.083, 20.865], [2.977, 7.394, 17.522], [10.177, 7.294, 17.412], [3.033, 2.295, 17.397], [4.726, 7.61, 21.057], [9.972, 1.244, 21.348], [2.878, 0.93, 19.058], [1.319, 6.085, 17.242], [9.837, 8.946, 18.614], [6.535, 3.706, 18.938], [8.223, 10.334, 20.865], [6.454, 2.26, 17.486], [6.473, 5.12, 22.822], [9.97, 0.95, 19.261], [7.796, 3.745, 13.882], [9.354, 8.244, 15.885], [1.222, 10.335, 20.861], [9.95, 2.21, 17.619], [9.977, 7.931, 22.871], [4.605, 10.003, 18.723], [4.728, 9.08, 22.446], [1.222, 2.359, 21.054], [1.253, 4.732, 18.783], [1.164, 3.308, 17.251], [2.899, 8.841, 19.06], [9.957, 6.267, 19.218], [6.475, 6.493, 21.349], [4.724, 2.36, 21.055], [9.973, 6.495, 21.347], [6.474, 10.37, 22.824], [2.975, 10.372, 22.814], [4.774, 3.409, 17.189], [2.972, 2.682, 22.869], [4.104, 9.018, 16.899], [4.843, 4.884, 18.746], [9.83, 2.126, 15.358], [9.974, 2.681, 22.872], [6.444, 9.19, 18.18], [6.004, 9.942, 15.876], [1.166, 2.031, 13.95], [5.153, 4.339, 14.324], [7.933, 1.547, 13.962], [9.524, 6.209, 13.912], [1.092, 10.381, 14.362], [6.163, 1.215, 12.598], [2.784, 9.357, 15.084], [8.351, 0.676, 17.179], [4.607, 6.097, 17.082], [6.093, 4.332, 11.857], [3.022, 3.717, 18.925], [2.846, 2.108, 15.367], [9.336, 4.392, 15.264], [8.06, 7.813, 14.313], [4.485, 10.335, 14.474], [1.356, 8.651, 16.967], [9.986, 10.241, 15.665], [4.578, 1.921, 14.126], [0.915, 0.725, 17.157]]}, "structure_after_r2SCAN": {"cell_angstrom": [10.5, 10.5, 28.0], "elements": "Si Si Si O O O O O Si O O O O O O O O O Si O Si O O O Si O O O O O Si O Si O O Si Si O Si Si Si O O O Si O O O Si O O Si O Si Si O O O O O O O O Si O O O Si Si O Si Si Hf O O Hf Hf O Hf O O O O O O Hf O Hf O Hf Hf O O Hf Hf O O O O Hf O O Hf O O O O Hf Hf Hf O Hf O O O O O Hf O O O O O Hf O Hf Hf O Hf O O O Hf O Hf O O O O O Hf O O O Lu Lu O Yb O O O Yb O O O O O Lu Lu O O Yb Yb O", "tags": "10100011001001011011010010101011010110001111011001101101000110010101100012212221222112122222121212221112112111221111212111212122111122222121112111111111111111111111", "positions_angstrom": [[4.774, 7.986, 11.239], [5.356, 6.507, 5.744], [5.507, 1.63, 9.102], [4.18, 5.397, 5.583], [1.628, 4.806, 5.511], [1.114, 8.47, 7.678], [4.709, 2.415, 10.268], [0.714, 4.217, 13.821], [8.049, 5.33, 5.956], [6.78, 2.412, 8.409], [9.89, 1.457, 12.729], [6.089, 2.103, 5.892], [2.906, 4.525, 7.807], [3.436, 4.084, 11.634], [0.042, 10.028, 5.879], [8.591, 2.618, 10.805], [4.85, 6.497, 11.929], [6.75, 5.894, 5.151], [3.104, 5.578, 9.015], [5.754, 9.111, 11.924], [1.043, 8.726, 6.086], [5.367, 7.97, 9.725], [2.514, 9.02, 5.527], [9.442, 9.755, 8.212], [0.754, 1.897, 9.305], [4.476, 9.098, 7.43], [3.156, 8.208, 11.299], [7.927, 3.803, 6.464], [4.868, 0.82, 17.297], [8.487, 1.21, 6.661], [9.45, 3.946, 10.395], [2.259, 2.031, 9.895], [0.017, 8.71, 8.836], [9.95, 4.818, 11.633], [3.513, 2.834, 5.87], [3.295, 2.516, 11.08], [9.276, 1.189, 11.277], [0.571, 7.324, 5.425], [4.574, 1.642, 6.243], [4.758, 7.742, 8.264], [4.766, 4.98, 11.278], [10.447, 0.817, 10.229], [6.01, 0.323, 9.93], [6.816, 6.062, 13.772], [0.358, 5.767, 5.864], [0.2, 3.387, 9.531], [0.897, 8.596, 10.235], [5.62, 6.753, 7.327], [9.351, 6.058, 8.39], [1.952, 5.98, 10.109], [8.721, 4.956, 9.386], [4.083, 9.208, 5.849], [4.549, 5.181, 9.685], [0.184, 5.487, 12.919], [9.804, 0.37, 7.083], [9.574, 7.425, 9.157], [4.896, 7.964, 5.125], [0.142, 5.61, 7.485], [4.504, 1.344, 7.848], [3.011, 1.758, 12.478], [1.088, 6.761, 12.345], [0.369, 1.413, 7.788], [4.37, 0.25, 5.425], [6.572, 4.519, 13.398], [9.456, 5.36, 5.129], [6.285, 7.812, 15.389], [3.315, 7.041, 8.43], [1.748, 7.392, 10.977], [6.467, 0.051, 11.476], [8.207, 6.273, 7.276], [3.06, 4.377, 6.184], [7.349, 2.369, 6.873], [5.059, 6.297, 15.102], [10.063, 4.996, 22.759], [6.566, 7.803, 22.815], [8.184, 9.986, 18.773], [1.317, 8.954, 22.384], [10.065, 10.246, 22.76], [8.314, 3.703, 22.388], [6.455, 1.597, 15.426], [1.315, 7.484, 20.993], [1.313, 4.96, 20.801], [3.064, 4.996, 22.755], [3.345, 7.199, 15.039], [6.683, 0.955, 19.175], [3.065, 1.12, 21.285], [8.129, 0.02, 11.406], [8.317, 8.953, 22.388], [6.562, 2.553, 22.816], [6.564, 1.117, 21.29], [1.314, 3.704, 22.383], [8.312, 2.232, 21.002], [8.314, 3.257, 17.073], [3.066, 6.37, 21.285], [8.283, 4.815, 18.662], [4.823, 10.209, 20.802], [6.614, 6.054, 19.156], [3.066, 7.806, 22.81], [4.82, 4.96, 20.803], [4.815, 3.704, 22.386], [10.003, 3.622, 18.975], [3.135, 6.104, 19.157], [1.27, 9.912, 18.7], [8.316, 7.483, 20.999], [8.078, 9.874, 14.509], [8.954, 5.685, 16.86], [8.314, 4.957, 20.805], [3.057, 7.292, 17.482], [10.265, 7.179, 17.382], [3.118, 2.193, 17.378], [4.818, 7.484, 20.997], [10.063, 1.118, 21.288], [2.956, 0.809, 19.018], [1.41, 5.992, 17.22], [9.91, 8.855, 18.542], [6.61, 3.61, 18.89], [8.314, 10.208, 20.806], [6.528, 2.167, 17.458], [6.564, 4.994, 22.762], [10.056, 0.846, 19.217], [7.85, 3.646, 13.865], [9.447, 8.112, 15.854], [1.313, 10.209, 20.801], [10.034, 2.117, 17.59], [10.068, 7.806, 22.811], [4.662, 9.891, 18.681], [4.819, 8.954, 22.386], [1.313, 2.233, 20.994], [1.337, 4.623, 18.738], [1.247, 3.204, 17.237], [2.971, 8.723, 19.021], [10.045, 6.161, 19.172], [6.566, 6.368, 21.289], [4.816, 2.234, 20.996], [10.064, 6.369, 21.287], [6.565, 10.244, 22.764], [3.066, 10.246, 22.754], [4.852, 3.309, 17.154], [3.063, 2.556, 22.809], [4.17, 8.943, 16.875], [4.921, 4.783, 18.693], [9.904, 2.05, 15.329], [10.065, 2.556, 22.813], [6.52, 9.13, 18.127], [6.042, 9.848, 15.86], [1.208, 1.935, 13.966], [5.214, 4.246, 14.293], [8.009, 1.428, 13.973], [9.569, 6.107, 13.926], [1.137, 10.324, 14.362], [6.207, 1.182, 12.603], [2.837, 9.294, 15.077], [8.459, 0.576, 17.138], [4.67, 5.999, 17.029], [6.145, 4.304, 11.824], [3.105, 3.613, 18.884], [2.896, 2.005, 15.362], [9.394, 4.282, 15.231], [8.114, 7.705, 14.348], [4.542, 10.267, 14.478], [1.428, 8.553, 16.932], [10.058, 10.107, 15.697], [4.634, 1.855, 14.136], [0.996, 0.624, 17.137]]}, "run_times": ["melt and quench of 2 cells with the learned potential PET-MAD, 64 runs (164 atoms): 2,031 to 5,452 s each on 4 vCPUs (AMD EPYC, Intel Xeon).", "r²SCAN relaxation in VASP, 128 runs (164 atoms): 2,058 to 8,592 s each on 16 vCPUs (AMD EPYC, Intel Xeon).", "HSE06 single point in VASP, 4 runs (164 atoms): 1,301 to 2,022 s each on 16 vCPUs (AMD EPYC, Intel Xeon)."]}